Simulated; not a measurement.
{"formula": "YIrB4", "space_group": "Pbam", "property": "Bader charges", "method": {"name": "r²SCAN, with Bader's analysis of the density", "program": "our DFT code", "known_error": "In our tests on over 100 crystals, our DFT code's and VASP's mean charges of an element differed by 0.01 e in the median, and by about 0.3 e at most, in perchlorates, where our DFT code's match a calculation with all the electrons."}, "notes": ["Sites are numbered by element in the order of the structure's list, and are given only where an element's atoms differ by 0.05 e or more.", "A Bader charge is not an oxidation state: in a salt it's usually smaller, and in an alloy it also counts how the atoms share the space.", "Our own script averages the atoms' charges, and gives any maximum of the density on a bond between two like atoms of a non-metal or metalloid to those atoms.", "Electrons between the atoms, as in an electride, count as an atom's unless the density has a maximum there.", "The values leave out spin–orbit coupling."], "values": {"mean_charges_e": {"Y": 1.82, "Ir": -0.39, "B": -0.36}, "charges_of_unlike_sites_e": {"B1": -0.38, "B2": -0.38, "B3": -0.36, "B4": -0.32}, "mean_basin_volumes_Å3": {"Y": 12.4, "Ir": 16.1, "B": 8.3}}, "structure": {"cell": {"a": 5.964, "b": 11.581, "c": 3.563}, "sites": [["Y", "4g", 0.1316, 0.1487, 0], ["Ir", "4g", 0.1447, 0.4032, 0], ["B", "4h", 0.0243, 0.6916, 0.5], ["B", "4h", 0.1121, 0.5463, 0.5], ["B", "4h", 0.137, 0.9694, 0.5], ["B", "4h", 0.2094, 0.8126, 0.5]], "relaxed_in": "r²SCAN", "starting_structure": "a calculated one from the Alexandria database"}, "ground_state": {"method": "r²SCAN", "program": "our DFT code", "energy_above_hull_meV_per_atom": 53, "magnetic_order": "none"}, "notes_on_the_results": {"notes": ["The remaining notes are on the crystal's structure and ground state.", "The crystal lies 53 meV per atom above another structure of this formula, one built by analogy with a form of YNiB₄, in space group I4/mmm."]}, "run_times": {"this_property": ["Our DFT code, r²SCAN single point with Bader charges (24 atoms, 360 k-points): 19 s on 16 vCPUs (AMD EPYC)."]}}